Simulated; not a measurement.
{"material": "amorphous SiO₂/largely crystalline HfO₂ with an oxide layer of 75% Nb and 25% Sr", "family": "dipole layers between amorphous silica and largely crystalline hafnia", "design": {"dopant": "Sr", "codopant": "Nb", "share": 75}, "added_cations_1e14_per_cm2": {"Nb": 5.44, "Sr": 1.81}, "method": "Learned potentials made this structure. NEP89 quenched the two films, and PET-MAD relaxed them, and then, with every mass set to 25 u, melted the middle of the stack at 5000 K, held it at 3200 K for 4.5 ps, cooled it to 1400 K in 9 ps and then to 100 K, and relaxed it. r²SCAN at 500 eV (PAW, Γ point, dipole correction) then relaxed it for up to 12 steps, towards 0.12 eV/Å. Atoms tagged 0 stayed where the potentials put them, and those tagged 2 moved as one body. The undoped stacks' and crystalline oxides' values were calculated beforehand in the DFT code, with the same PAW files. A threshold shift is the vacuum step of a blank, which is the same stack with a layer of HfO₂, less this stack's.", "check_against_measurements": "This method missed its check: for six elements, differences between mean shifts were 0.32 V off, where 0.25 was allowed and predicting no change gives 0.44. That supports a large change's direction, and not its size. The other quantities are unchecked. No measured shift was compared for Nb. Measured with Sr alone, in other stacks: the most negative of five caps of unknown dose (Kirsch et al., Applied Physics Letters, 2008), whose shifts were 0.25 to 0.6 V in size (Sivasubramani et al., VLSI Symposium 2007).", "limits": "There is no silicon channel, gate metal or fixed charge, and the layer was put at the interface by hand. The potentials have no explicit long-range electrostatics. PET-MAD's energies favour large dipoles more than r²SCAN's do, so it probably exaggerates differences between layers. The slab's free faces can set its gap. The melt's height is fixed by an assumed volume for each oxide, which the added thickness mostly repeats.", "note": "This is one small glass. Its step scatters from glass to glass by 0.6 to 1.2 V, depending on the layer, so only the mean of many is a prediction. A state's shares are as the DFT code divides it among the atoms, and another division would give other shares.", "zero_of_the_shifts": "The blank only adds HfO₂ to HfO₂, which should shift nothing, yet its vacuum step lies 0.26 ± 0.05 V from that of the stack with no layer, for an unknown cause. So the zero of these shifts is unsure by about that much, and those from the blank were mostly more negative than the measured ones.", "threshold_shift_of_all_cells_V": {"mean": -0.516, "standard_error": 0.071, "cells": 128, "mean_from_the_stack_with_no_layer": -0.252}, "r2SCAN": {"vacuum_step_hafnia_less_silica_eV": 1.962, "slab_gap_eV": 2.028, "highest_filled_state_shares": {"Si": 0.0, "O": 0.94, "Hf": 0.05, "Nb": 0.01, "Sr": 0.0}, "lowest_empty_state_shares": {"Si": 0.53, "O": 0.47, "Hf": 0.0, "Nb": 0.0, "Sr": 0.0}, "threshold_shift_V": -2.358, "largest_force_left_eV_per_angstrom": 0.086, "dopants": {"Nb": {"effective_coordination_number": 4.67, "oxygen_bond_angstrom": 1.913, "share_of_its_oxygens_on_Si": 0.23, "share_of_its_oxygens_on_Hf": 0.54}, "Sr": {"effective_coordination_number": 5.69, "oxygen_bond_angstrom": 2.571, "share_of_its_oxygens_on_Si": 0.42, "share_of_its_oxygens_on_Hf": 0.58}}, "Si_O_Si_bridges": 41, "oxygens_on_one_Si": 13, "O_O_bonds": 0}, "structure_from_the_learned_potentials": {"cell_angstrom": [10.5, 10.5, 31.0], "elements": "Si O O Si Si Si Si O O Si Si O Si O O O O O O Si O O Si O O O O Si O Si O Si O O O O O O Si O O O Si O Si O Si Si O Si O Si Si O O Si O O O O O O O Si O Si O O O O O O O O O O Hf O O O O O O Hf Hf O Hf Hf Hf Hf O Hf O O Hf Hf Hf O O O O O O Hf Hf O O O O O O O Hf O O Hf O O O O O Hf O Hf O O O O O O O Hf O Hf O Hf Hf O O O Hf O Hf Hf O Nb Nb O Sr O Nb Sr O O O Nb O O O O O O O Nb O O O O Nb", "tags": "1110011111001010100011011001101010001010101110000111001010011011011101011112112112111111121112112111212211211121221112212111221212211211211122111111111111111111111111111", "positions_angstrom": [[0.538, 2.061, 15.258], [3.893, 3.968, 11.135], [3.292, 7.828, 11.333], [3.596, 3.694, 6.805], [5.059, 10.08, 8.625], [7.468, 4.514, 12.283], [2.937, 4.068, 15.299], [0.521, 4.903, 13.72], [0.094, 2.275, 13.676], [1.792, 7.289, 11.634], [6.963, 6.134, 8.392], [6.933, 4.547, 8.683], [9.936, 9.264, 11.101], [4.485, 0.013, 5.414], [5.726, 2.209, 14.751], [4.47, 0.942, 7.929], [3.863, 9.017, 17.318], [0.477, 1.61, 8.072], [4.698, 9.013, 7.477], [1.615, 8.083, 7.264], [3.492, 4.176, 13.744], [10.136, 5.716, 9.547], [4.222, 6.594, 6.758], [10.464, 3.794, 11.459], [7.787, 3.641, 10.96], [10.227, 4.294, 7.414], [6.672, 10.283, 8.792], [4.475, 8.915, 11.478], [4.241, 3.78, 16.212], [5.058, 1.201, 6.412], [8.579, 4.013, 13.319], [3.952, 9.093, 6.013], [9.982, 10.38, 9.902], [4.401, 7.62, 5.477], [2.312, 8.982, 6.055], [0.42, 6.954, 7.191], [1.526, 7.366, 13.214], [8.428, 6.353, 7.69], [4.436, 3.374, 9.802], [5.656, 6.439, 7.5], [0.722, 8.272, 10.887], [4.059, 3.789, 8.353], [7.671, 7.321, 18.116], [4.53, 1.93, 12.562], [7.207, 3.23, 9.552], [4.502, 2.638, 5.961], [7.608, 0.792, 7.892], [0.862, 3.185, 7.889], [8.03, 2.126, 8.764], [7.247, 7.467, 11.181], [0.702, 8.967, 18.6], [0.666, 4.772, 10.397], [9.959, 5.845, 7.93], [2.048, 3.235, 6.789], [8.539, 8.414, 11.046], [10.395, 0.1, 8.326], [6.81, 7.021, 9.69], [1.39, 3.783, 9.316], [3.802, 5.15, 6.157], [4.456, 9.77, 10.072], [4.189, 9.865, 12.758], [8.996, 0.065, 7.463], [4.14, 7.402, 15.046], [4.499, 3.515, 12.697], [0.916, 9.347, 8.065], [10.182, 3.73, 13.069], [5.747, 2.515, 9.883], [5.911, 8.21, 11.703], [6.688, 1.162, 6.576], [1.723, 5.787, 11.049], [2.917, 7.122, 7.673], [7.594, 6.095, 11.984], [4.168, 0.631, 21.577], [1.289, 4.004, 21.053], [9.785, 1.998, 20.424], [6.775, 0.47, 25.586], [7.59, 4.318, 19.883], [0.9, 9.0, 21.065], [8.705, 6.247, 23.945], [4.138, 3.076, 21.168], [2.656, 10.135, 19.694], [9.969, 4.206, 23.204], [9.272, 10.055, 20.567], [0.66, 0.322, 19.684], [1.404, 5.094, 19.375], [5.943, 5.503, 20.043], [8.285, 1.269, 19.256], [5.186, 7.016, 21.156], [0.163, 2.593, 22.126], [5.303, 6.047, 24.455], [8.356, 3.167, 18.379], [5.615, 2.423, 22.524], [0.683, 0.483, 15.586], [3.616, 9.638, 24.413], [5.628, 10.079, 20.663], [10.324, 6.069, 22.482], [7.642, 7.825, 23.239], [6.982, 10.2, 19.189], [10.089, 8.391, 14.811], [2.975, 3.85, 18.777], [6.688, 5.048, 25.429], [1.629, 1.726, 18.706], [0.408, 7.748, 23.709], [5.535, 10.089, 24.395], [2.46, 8.232, 19.992], [6.306, 8.626, 21.846], [7.449, 2.913, 23.496], [6.246, 6.273, 22.7], [4.72, 8.465, 19.791], [3.426, 7.944, 21.938], [2.027, 2.71, 23.33], [9.168, 7.761, 21.86], [2.78, 0.782, 23.158], [6.101, 8.118, 24.565], [2.528, 6.643, 18.5], [9.66, 8.15, 19.884], [3.549, 5.716, 20.602], [6.421, 0.502, 22.778], [4.661, 4.334, 23.432], [9.156, 7.928, 17.743], [3.549, 6.778, 24.957], [2.931, 4.288, 22.383], [7.748, 5.688, 17.944], [3.259, 1.678, 19.788], [8.584, 9.504, 23.856], [9.928, 1.038, 23.3], [1.614, 1.214, 21.385], [8.94, 2.634, 25.535], [9.398, 5.789, 15.693], [1.876, 5.873, 22.923], [4.496, 1.524, 23.982], [10.251, 9.429, 16.748], [7.258, 4.101, 15.95], [8.218, 1.163, 24.416], [6.968, 2.496, 20.687], [10.23, 9.509, 22.682], [8.342, 4.29, 24.63], [8.971, 5.084, 20.945], [9.67, 0.446, 18.071], [8.488, 10.066, 15.768], [2.499, 7.906, 23.713], [1.494, 9.837, 23.461], [5.669, 9.992, 17.464], [0.614, 6.528, 14.876], [7.678, 7.561, 19.702], [9.105, 4.396, 16.907], [5.988, 2.919, 16.52], [6.676, 1.311, 17.151], [6.338, 6.426, 15.298], [9.98, 9.893, 12.589], [5.499, 0.585, 13.788], [1.934, 9.618, 14.002], [6.599, 8.128, 17.215], [5.943, 4.287, 12.795], [4.76, 6.14, 17.364], [3.306, 7.412, 16.637], [5.662, 3.632, 18.386], [0.633, 6.676, 20.398], [1.992, 2.762, 15.416], [1.525, 8.037, 16.121], [9.931, 2.899, 16.092], [0.001, 4.868, 18.041], [7.509, 8.024, 13.918], [4.446, 5.015, 18.81], [7.188, 0.224, 13.205], [5.261, 10.225, 15.399], [4.756, 0.729, 18.883], [2.224, 5.465, 15.756], [8.578, 9.425, 14.05]]}, "structure_after_r2SCAN": {"cell_angstrom": [10.5, 10.5, 31.0], "elements": "Si O O Si Si Si Si O O Si Si O Si O O O O O O Si O O Si O O O O Si O Si O Si O O O O O O Si O O O Si O Si O Si Si O Si O Si Si O O Si O O O O O O O Si O Si O O O O O O O O O O Hf O O O O O O Hf Hf O Hf Hf Hf Hf O Hf O O Hf Hf Hf O O O O O O Hf Hf O O O O O O O Hf O O Hf O O O O O Hf O Hf O O O O O O O Hf O Hf O Hf Hf O O O Hf O Hf Hf O Nb Nb O Sr O Nb Sr O O O Nb O O O O O O O Nb O O O O Nb", "tags": "1110011111001010100011011001101010001010101110000111001010011011011101011112112112111111121112112111212211211121221112212111221212211211211122111111111111111111111111111", "positions_angstrom": [[0.756, 2.378, 15.33], [3.895, 4.058, 11.122], [3.445, 7.932, 11.413], [3.596, 3.694, 6.805], [5.059, 10.08, 8.625], [7.553, 4.612, 12.257], [3.101, 4.429, 15.294], [0.515, 5.227, 13.763], [0.252, 2.554, 13.767], [1.918, 7.449, 11.685], [6.963, 6.134, 8.392], [6.933, 4.547, 8.683], [9.999, 9.332, 11.099], [4.485, 0.013, 5.414], [5.973, 2.562, 14.759], [4.47, 0.942, 7.929], [3.948, 9.34, 17.508], [0.477, 1.61, 8.072], [4.698, 9.013, 7.477], [1.615, 8.083, 7.264], [3.58, 4.547, 13.708], [10.198, 5.759, 9.531], [4.222, 6.594, 6.758], [10.589, 3.968, 11.529], [7.894, 3.718, 10.933], [10.227, 4.294, 7.414], [6.672, 10.283, 8.792], [4.613, 9.05, 11.536], [4.452, 4.189, 16.138], [5.058, 1.201, 6.412], [8.645, 4.13, 13.317], [3.952, 9.093, 6.013], [10.019, 10.44, 9.893], [4.401, 7.62, 5.477], [2.312, 8.982, 6.055], [0.42, 6.954, 7.191], [1.679, 7.609, 13.263], [8.428, 6.353, 7.69], [4.462, 3.435, 9.817], [5.656, 6.439, 7.5], [0.841, 8.415, 10.919], [4.059, 3.789, 8.353], [7.87, 7.742, 18.25], [4.46, 2.134, 12.741], [7.246, 3.25, 9.576], [4.502, 2.638, 5.961], [7.608, 0.792, 7.892], [0.862, 3.185, 7.889], [8.03, 2.126, 8.764], [7.344, 7.536, 11.137], [0.93, 9.42, 18.694], [0.768, 4.876, 10.404], [9.959, 5.845, 7.93], [2.048, 3.235, 6.789], [8.666, 8.408, 10.906], [10.395, 0.1, 8.326], [6.816, 7.022, 9.688], [1.39, 3.783, 9.316], [3.802, 5.15, 6.157], [4.478, 9.83, 10.081], [4.415, 10.044, 12.778], [8.996, 0.065, 7.463], [4.254, 7.832, 15.16], [4.519, 3.723, 12.715], [0.916, 9.347, 8.065], [10.275, 3.975, 13.139], [5.771, 2.575, 9.931], [6.068, 8.352, 11.675], [6.688, 1.162, 6.576], [1.795, 5.955, 11.025], [2.917, 7.122, 7.673], [7.702, 6.196, 11.976], [4.404, 1.148, 21.678], [1.552, 4.511, 21.17], [10.041, 2.491, 20.512], [7.041, 0.999, 25.681], [7.816, 4.756, 19.958], [1.147, 9.48, 21.157], [8.97, 6.776, 24.041], [4.394, 3.608, 21.267], [2.89, 10.632, 19.801], [10.235, 4.735, 23.3], [9.512, 10.544, 20.649], [0.913, 0.805, 19.754], [1.538, 5.545, 19.474], [6.191, 5.939, 20.132], [8.562, 1.698, 19.371], [5.522, 7.568, 21.19], [0.416, 3.111, 22.226], [5.568, 6.576, 24.55], [8.519, 3.559, 18.434], [5.871, 2.986, 22.648], [0.945, 0.806, 15.665], [3.881, 10.167, 24.509], [5.948, 10.677, 20.839], [10.593, 6.597, 22.607], [7.907, 8.354, 23.335], [7.204, 10.69, 19.27], [10.305, 8.734, 14.874], [3.166, 4.312, 18.943], [6.953, 5.577, 25.524], [1.866, 2.202, 18.776], [0.673, 8.276, 23.805], [5.801, 10.618, 24.49], [2.729, 8.745, 20.091], [6.589, 9.177, 21.952], [7.714, 3.442, 23.591], [6.487, 6.819, 22.778], [5.023, 9.06, 19.87], [3.722, 8.464, 22.018], [2.292, 3.239, 23.426], [9.423, 8.269, 21.957], [3.045, 1.31, 23.253], [6.366, 8.646, 24.661], [2.745, 7.012, 18.641], [9.891, 8.619, 19.988], [3.858, 6.248, 20.736], [6.686, 1.031, 22.873], [4.926, 4.862, 23.527], [9.347, 8.36, 17.876], [3.814, 7.307, 25.053], [3.197, 4.822, 22.495], [7.961, 6.108, 18.047], [3.481, 2.19, 19.914], [8.849, 10.033, 23.952], [10.193, 1.567, 23.396], [1.863, 1.732, 21.469], [9.205, 3.163, 25.63], [9.518, 6.159, 15.772], [2.141, 6.402, 23.018], [4.761, 2.053, 24.077], [10.442, 9.821, 16.834], [7.449, 4.456, 16.048], [8.483, 1.691, 24.511], [7.178, 2.926, 20.786], [10.501, 10.03, 22.788], [8.607, 4.818, 24.726], [9.208, 5.508, 20.996], [9.893, 0.879, 18.131], [8.697, 10.405, 15.831], [2.764, 8.434, 23.808], [1.759, 10.366, 23.557], [5.758, 10.383, 17.675], [0.726, 6.854, 14.937], [7.865, 8.004, 19.839], [9.302, 4.741, 16.98], [6.141, 3.302, 16.603], [6.744, 1.647, 17.13], [6.515, 6.792, 15.487], [9.928, 10.034, 12.534], [5.619, 0.929, 13.935], [2.487, 9.761, 14.33], [6.771, 8.542, 17.365], [6.001, 4.395, 12.65], [4.934, 6.517, 17.459], [3.453, 7.733, 16.784], [5.8, 4.047, 18.426], [0.832, 7.142, 20.489], [2.204, 3.096, 15.434], [1.66, 8.312, 16.269], [10.174, 3.262, 16.171], [0.182, 5.273, 18.111], [7.707, 8.251, 14.007], [4.625, 5.465, 18.986], [7.284, 0.452, 13.349], [5.17, 10.621, 15.529], [4.96, 1.234, 18.992], [2.364, 5.8, 15.777], [8.73, 9.691, 14.124]]}, "run_times": ["melt and quench of 2 cells with the learned potential PET-MAD, 64 runs (169 atoms): 2,205 to 4,944 s each on 4 vCPUs (AMD EPYC, Intel Xeon).", "r²SCAN relaxation, 128 runs (169 atoms): 111 to 1,099 s each on 16 vCPUs (AMD EPYC, Intel Xeon).", "HSE06 single point, 4 runs (169 atoms): 455 to 618 s each on 16 vCPUs (AMD EPYC)."]}